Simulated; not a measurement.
{"material": "amorphous SiO₂/largely crystalline HfO₂ with an oxide layer of 50% Ga and 50% Nb", "family": "dipole layers between amorphous silica and largely crystalline hafnia", "design": {"dopant": "Ga", "codopant": "Nb", "share": 50}, "added_cations_1e14_per_cm2": {"Ga": 3.63, "Nb": 3.63}, "method": "Learned potentials made this structure. NEP89 quenched the two films, and PET-MAD relaxed them, and then, with every mass set to 25 u, melted the middle of the stack at 5000 K, held it at 3200 K for 4.5 ps, cooled it to 1400 K in 9 ps and then to 100 K, and relaxed it. r²SCAN at 500 eV (PAW, Γ point, dipole correction) then relaxed it for up to 12 steps, towards 0.12 eV/Å. Atoms tagged 0 stayed where the potentials put them, and those tagged 2 moved as one body. The undoped stacks' and crystalline oxides' values were calculated beforehand in the DFT code, with the same PAW files. A threshold shift is the vacuum step of a blank, which is the same stack with a layer of HfO₂, less this stack's.", "check_against_measurements": "This method missed its check: for six elements, differences between mean shifts were 0.32 V off, where 0.25 was allowed and predicting no change gives 0.44. That supports a large change's direction, and not its size. The other quantities are unchecked. No measured shift was compared for Ga. No measured shift was compared for Nb.", "limits": "There is no silicon channel, gate metal or fixed charge, and the layer was put at the interface by hand. The potentials have no explicit long-range electrostatics. PET-MAD's energies favour large dipoles more than r²SCAN's do, so it probably exaggerates differences between layers. The slab's free faces can set its gap. The melt's height is fixed by an assumed volume for each oxide, which the added thickness mostly repeats.", "note": "This is one small glass. Its step scatters from glass to glass by 0.6 to 1.2 V, depending on the layer, so only the mean of many is a prediction. A state's shares are as the DFT code divides it among the atoms, and another division would give other shares.", "zero_of_the_shifts": "The blank only adds HfO₂ to HfO₂, which should shift nothing, yet its vacuum step lies 0.26 ± 0.05 V from that of the stack with no layer, for an unknown cause. So the zero of these shifts is unsure by about that much, and those from the blank were mostly more negative than the measured ones. This layer's mean shift is negative from the blank and positive from the stack with no layer, so the calculation doesn't show which way it moves a threshold.", "threshold_shift_of_all_cells_V": {"mean": -0.053, "standard_error": 0.07, "cells": 127, "mean_from_the_stack_with_no_layer": 0.209}, "r2SCAN": {"vacuum_step_hafnia_less_silica_eV": -2.192, "slab_gap_eV": 3.496, "highest_filled_state_shares": {"O": 0.94, "Si": 0.0, "Hf": 0.0, "Nb": 0.01, "Ga": 0.05}, "lowest_empty_state_shares": {"O": 0.32, "Si": 0.01, "Hf": 0.03, "Nb": 0.63, "Ga": 0.01}, "threshold_shift_V": 0.633, "largest_force_left_eV_per_angstrom": 0.424, "dopants": {"Ga": {"effective_coordination_number": 3.86, "oxygen_bond_angstrom": 1.847, "share_of_its_oxygens_on_Si": 0.36, "share_of_its_oxygens_on_Hf": 0.29}, "Nb": {"effective_coordination_number": 4.31, "oxygen_bond_angstrom": 1.894, "share_of_its_oxygens_on_Si": 0.18, "share_of_its_oxygens_on_Hf": 0.47}}, "Si_O_Si_bridges": 44, "oxygens_on_one_Si": 8, "O_O_bonds": 0}, "structure_from_the_learned_potentials": {"cell_angstrom": [10.5, 10.5, 29.0], "elements": "O O Si O O O O Si Si O O Si O O O Si O O Si Si Si O O Si O O O Si O O Si Si O O O O O Si Si O O O Si Si O O Si O O Si O O O O O O O O O Si O Si Si O O O O Si Si O O Si O Hf O Hf O Hf Hf O O Hf Hf O O O O Hf O O O O O O O Hf O Hf O Hf O Hf O O Hf O O Hf O O O Hf O Hf O O O O O Hf O O O Hf O O O O Hf Hf O Hf Hf Hf O O O Hf O O O O O Hf Nb O Ga O Nb O O O O O O Nb O O O O Ga O Nb Ga O O O Ga", "tags": "011101000101001110010010000011001100010010101110111010100001101011110111112211121121222211222112111112122111222222221111121112121221121222211222111111111111111111111111", "positions_angstrom": [[2.293, 9.936, 7.111], [7.809, 0.566, 9.896], [5.176, 7.512, 12.036], [2.878, 5.176, 10.799], [10.026, 10.475, 7.317], [8.842, 1.622, 15.079], [7.614, 9.796, 6.008], [3.198, 8.731, 6.517], [0.568, 2.601, 8.584], [3.538, 0.873, 12.322], [9.346, 1.275, 5.22], [3.03, 9.804, 12.476], [1.461, 1.271, 8.592], [9.196, 4.045, 5.351], [5.54, 2.656, 11.92], [6.698, 6.143, 9.745], [6.368, 7.84, 13.053], [6.15, 9.936, 8.163], [1.002, 10.329, 8.011], [6.862, 3.594, 11.813], [3.392, 6.002, 7.393], [3.493, 7.612, 7.67], [7.042, 4.163, 13.341], [0.441, 7.893, 5.717], [5.853, 1.203, 6.202], [0.282, 7.858, 7.358], [1.754, 5.787, 7.46], [6.083, 5.442, 6.659], [8.204, 6.727, 9.909], [5.172, 0.474, 10.445], [0.398, 6.431, 8.169], [9.341, 2.633, 6.14], [6.668, 4.706, 10.602], [3.617, 2.685, 10.218], [2.081, 8.043, 5.445], [0.166, 2.857, 7.042], [4.703, 9.292, 6.035], [3.01, 4.071, 9.631], [6.062, 10.117, 6.547], [10.09, 9.16, 5.136], [2.716, 4.102, 13.192], [6.029, 2.026, 8.662], [2.946, 5.543, 12.368], [9.2, 10.286, 5.911], [0.707, 9.466, 9.336], [1.491, 3.772, 9.165], [0.269, 9.685, 10.874], [9.614, 5.577, 7.573], [9.996, 0.581, 11.222], [4.434, 1.698, 11.23], [9.72, 2.47, 9.467], [6.267, 6.156, 8.102], [4.409, 6.183, 12.607], [4.55, 5.86, 6.192], [1.653, 9.679, 11.662], [10.116, 6.56, 5.205], [7.469, 5.895, 5.886], [5.995, 3.833, 6.663], [8.076, 2.392, 7.12], [6.307, 0.565, 9.317], [4.139, 8.757, 11.91], [9.087, 5.544, 5.996], [8.909, 1.577, 10.546], [3.85, 4.76, 8.363], [9.797, 8.449, 11.257], [9.468, 6.003, 12.149], [5.689, 7.154, 10.522], [9.55, 6.901, 10.82], [6.465, 2.39, 7.145], [8.146, 2.636, 11.509], [0.276, 6.521, 9.761], [6.934, 4.798, 14.822], [6.332, 4.722, 19.941], [8.14, 0.881, 19.73], [4.658, 0.564, 21.855], [8.15, 1.826, 23.434], [1.2, 10.197, 18.467], [1.152, 6.156, 19.729], [2.844, 3.448, 18.082], [6.396, 2.977, 23.863], [6.343, 7.254, 19.86], [6.396, 8.699, 18.43], [9.896, 4.412, 22.332], [2.979, 10.015, 20.229], [4.657, 5.814, 21.849], [9.903, 0.535, 23.808], [1.146, 0.569, 21.85], [4.652, 7.073, 23.431], [6.491, 2.033, 19.926], [2.494, 9.562, 16.544], [9.905, 8.227, 23.861], [8.153, 8.542, 22.048], [4.654, 8.541, 22.042], [6.054, 7.84, 16.266], [9.919, 4.727, 20.25], [4.65, 1.826, 23.434], [7.944, 10.148, 18.083], [4.572, 6.069, 19.722], [8.295, 2.276, 18.108], [6.708, 3.536, 18.184], [8.185, 7.672, 18.198], [1.147, 1.826, 23.433], [9.775, 9.951, 20.128], [1.146, 3.293, 22.041], [1.149, 7.077, 23.428], [4.714, 10.211, 18.215], [3.017, 4.676, 20.069], [9.928, 3.522, 18.616], [6.406, 0.536, 23.806], [4.649, 3.288, 22.039], [2.899, 5.784, 23.793], [9.902, 9.664, 22.334], [8.145, 5.819, 21.85], [2.898, 4.407, 22.329], [8.147, 3.292, 22.043], [1.141, 5.817, 21.848], [6.402, 9.953, 20.164], [6.921, 3.904, 16.173], [8.369, 4.853, 18.246], [9.895, 8.789, 18.457], [2.886, 7.262, 19.999], [2.9, 8.224, 23.859], [3.07, 7.01, 15.608], [4.742, 1.014, 19.821], [9.908, 7.25, 19.962], [6.4, 5.784, 23.807], [1.129, 7.675, 18.225], [6.4, 8.226, 23.864], [2.814, 8.825, 18.565], [6.405, 9.659, 22.337], [8.158, 0.568, 21.852], [1.186, 1.054, 19.86], [8.163, 6.195, 19.724], [6.398, 4.411, 22.333], [9.915, 2.056, 20.061], [9.897, 2.978, 23.861], [2.9, 0.535, 23.801], [8.151, 7.074, 23.435], [2.899, 2.976, 23.859], [6.268, 0.735, 16.026], [0.932, 2.196, 17.922], [1.152, 8.544, 22.037], [9.896, 5.785, 23.803], [2.903, 9.66, 22.334], [1.613, 3.543, 14.623], [4.506, 7.625, 18.143], [1.818, 7.785, 14.318], [4.893, 2.516, 18.1], [4.598, 6.502, 16.357], [3.032, 1.588, 16.855], [1.122, 4.712, 18.299], [1.248, 1.685, 14.932], [8.107, 9.292, 14.892], [2.921, 2.059, 19.719], [2.642, 9.384, 13.987], [8.176, 0.307, 15.954], [5.46, 5.546, 15.01], [4.435, 5.115, 17.814], [8.018, 6.091, 14.791], [0.086, 4.515, 14.532], [9.847, 6.158, 13.919], [10.102, 10.155, 16.65], [1.361, 0.488, 16.479], [7.127, 7.8, 14.671], [0.116, 7.509, 14.827], [1.842, 6.563, 12.915], [2.55, 4.051, 16.102], [4.742, 1.032, 16.828]]}, "structure_after_r2SCAN": {"cell_angstrom": [10.5, 10.5, 29.0], "elements": "O O Si O O O O Si Si O O Si O O O Si O O Si Si Si O O Si O O O Si O O Si Si O O O O O Si Si O O O Si Si O O Si O O Si O O O O O O O O O Si O Si Si O O O O Si Si O O Si O Hf O Hf O Hf Hf O O Hf Hf O O O O Hf O O O O O O O Hf O Hf O Hf O Hf O O Hf O O Hf O O O Hf O Hf O O O O O Hf O O O Hf O O O O Hf Hf O Hf Hf Hf O O O Hf O O O O O Hf Nb O Ga O Nb O O O O O O Nb O O O O Ga O Nb Ga O O O Ga", "tags": "011101000101001110010010000011001100010010101110111010100001101011110111112211121121222211222112111112122111222222221111121112121221121222211222111111111111111111111111", "positions_angstrom": [[2.293, 9.936, 7.111], [7.816, 0.522, 9.873], [5.257, 7.644, 11.961], [2.9, 5.359, 10.636], [10.026, 10.475, 7.317], [9.394, 1.782, 14.643], [7.614, 9.796, 6.008], [3.198, 8.731, 6.517], [0.568, 2.601, 8.584], [3.554, 0.993, 12.317], [9.346, 1.275, 5.22], [3.017, 9.955, 12.453], [1.461, 1.271, 8.592], [9.196, 4.045, 5.351], [5.566, 2.741, 11.914], [6.697, 6.217, 9.712], [6.531, 7.968, 12.861], [6.15, 9.936, 8.163], [1.002, 10.329, 8.011], [6.898, 3.652, 11.69], [3.392, 6.002, 7.393], [3.493, 7.612, 7.67], [7.229, 4.309, 13.127], [0.441, 7.893, 5.717], [5.853, 1.203, 6.202], [0.282, 7.858, 7.358], [1.754, 5.787, 7.46], [6.083, 5.442, 6.659], [8.209, 6.767, 9.946], [5.182, 0.527, 10.46], [0.398, 6.431, 8.169], [9.341, 2.633, 6.14], [6.632, 4.759, 10.506], [3.62, 2.761, 10.23], [2.081, 8.043, 5.445], [0.166, 2.857, 7.042], [4.703, 9.292, 6.035], [2.991, 4.12, 9.608], [6.062, 10.117, 6.547], [10.09, 9.16, 5.136], [2.852, 4.208, 12.899], [6.029, 2.026, 8.662], [3.042, 5.69, 12.196], [9.2, 10.286, 5.911], [0.698, 9.463, 9.33], [1.468, 3.776, 9.199], [0.275, 9.693, 10.863], [9.614, 5.577, 7.573], [9.999, 0.582, 11.216], [4.469, 1.789, 11.21], [9.713, 2.445, 9.436], [6.267, 6.156, 8.102], [4.506, 6.292, 12.489], [4.55, 5.86, 6.192], [1.697, 9.706, 11.605], [10.116, 6.56, 5.205], [7.469, 5.895, 5.886], [5.995, 3.833, 6.663], [8.076, 2.392, 7.12], [6.31, 0.565, 9.31], [4.157, 8.865, 12.092], [9.087, 5.544, 5.996], [8.908, 1.55, 10.502], [3.85, 4.76, 8.363], [9.827, 8.454, 11.279], [9.632, 5.978, 12.1], [5.689, 7.294, 10.425], [9.59, 6.913, 10.804], [6.465, 2.39, 7.145], [8.12, 2.633, 11.401], [0.301, 6.545, 9.75], [7.238, 4.988, 14.57], [6.873, 5.001, 19.571], [8.744, 1.157, 19.301], [5.243, 0.899, 21.438], [8.735, 2.161, 23.017], [1.846, 10.485, 17.875], [1.729, 6.457, 19.323], [3.323, 3.668, 17.698], [6.981, 3.312, 23.446], [6.933, 7.538, 19.463], [6.985, 8.966, 18.038], [10.481, 4.746, 21.914], [3.516, 10.342, 19.829], [5.242, 6.149, 21.432], [10.488, 0.87, 23.391], [1.732, 0.904, 21.433], [5.237, 7.408, 23.014], [7.06, 2.31, 19.483], [3.454, 9.549, 16.211], [10.491, 8.562, 23.444], [8.738, 8.877, 21.63], [5.24, 8.876, 21.625], [6.506, 8.121, 15.927], [10.482, 5.058, 19.842], [5.236, 2.161, 23.017], [8.622, 10.402, 17.64], [5.129, 6.34, 19.341], [8.879, 2.553, 17.722], [7.255, 3.764, 17.856], [8.754, 7.933, 17.761], [1.733, 2.162, 23.016], [10.45, 10.269, 19.656], [1.732, 3.628, 21.624], [1.734, 7.412, 23.01], [5.325, 10.476, 17.872], [3.558, 4.981, 19.708], [10.491, 3.826, 18.246], [6.992, 0.871, 23.388], [5.235, 3.623, 21.622], [3.484, 6.119, 23.376], [10.488, 9.998, 21.917], [8.731, 6.154, 21.433], [3.484, 4.742, 21.912], [8.732, 3.627, 21.626], [1.726, 6.152, 21.43], [7.056, 10.236, 19.752], [7.308, 4.05, 15.86], [8.873, 5.12, 17.85], [10.483, 9.042, 18.001], [3.457, 7.553, 19.661], [3.485, 8.559, 23.442], [3.405, 7.122, 15.281], [5.283, 1.325, 19.405], [10.469, 7.562, 19.521], [6.986, 6.119, 23.39], [1.732, 7.957, 17.837], [6.985, 8.561, 23.447], [3.413, 9.091, 18.233], [6.991, 9.994, 21.92], [8.743, 0.904, 21.435], [1.726, 1.305, 19.365], [8.734, 6.49, 19.297], [6.984, 4.746, 21.916], [10.465, 2.351, 19.692], [10.483, 3.313, 23.444], [3.485, 0.87, 23.384], [8.737, 7.409, 23.018], [3.484, 3.31, 23.442], [6.853, 0.899, 15.672], [1.529, 2.597, 17.699], [1.737, 8.878, 21.62], [10.482, 6.12, 23.386], [3.488, 9.994, 21.917], [1.907, 3.603, 14.393], [5.087, 7.884, 17.838], [1.986, 7.791, 14.265], [5.389, 2.751, 17.651], [4.997, 6.817, 16.052], [3.506, 1.631, 16.403], [1.681, 5.064, 17.887], [1.73, 1.737, 14.522], [8.574, 9.481, 14.373], [3.491, 2.332, 19.352], [2.449, 9.646, 13.998], [8.746, 0.45, 15.499], [5.803, 5.765, 14.773], [4.889, 5.412, 17.444], [8.311, 6.259, 14.544], [0.352, 4.56, 14.5], [10.127, 6.167, 13.832], [10.766, 10.222, 16.065], [2.123, 0.279, 15.77], [7.527, 8.013, 14.35], [0.329, 7.499, 14.836], [1.942, 6.706, 12.779], [3.02, 4.142, 15.724], [5.288, 1.227, 16.429]]}, "run_times": ["melt and quench of 2 cells with the learned potential PET-MAD, 64 runs (168 atoms): 3,096 to 5,842 s each on 4 vCPUs (AMD EPYC, Intel Xeon).", "r²SCAN relaxation, 127 runs (168 atoms): 116 to 860 s each on 16 vCPUs (AMD EPYC, Intel Xeon).", "HSE06 single point, 4 runs (168 atoms): 423 to 811 s each on 16 vCPUs (AMD EPYC, Intel Xeon)."]}